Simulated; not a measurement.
{"reaction": "Mg(SiMe3)Cl → MgCl + SiMe3", "what": "Loss of SiMe3 from chloro(trimethylsilyl)magnesium as a radical, in the gas", "ligands": {"SiMe3": "trimethylsilyl"}, "about": "Each species is calculated as one uncharged molecule in vacuum, in its lowest form found, whatever its form in a real solid, liquid or vapour. Molecules are chosen to fill series, and some have never been made.", "series": ["Loss of SiMe3 from M(SiMe3)Cl as a radical, in the gas", "Loss of X from MgClX as a radical, in the gas", "Loss of SiMe3 from Mg(SiMe3)Z as a radical, in the gas"], "method": {"program": "The DFT code, in Gaussian basis sets, with all electrons and scalar relativity (X2C).", "structures": "Shapes, conformers and spins were searched with the learned potential OrbMol-v2. The lowest few of each spin were then relaxed in PBE0-D3(BJ), which also gave the harmonic vibrations. That used x2c-TZVPPall on C and H, and the energies' basis on other atoms.", "energies": "Single points on those structures, each with a search for lower electronic states, in x2c-TZVPPall (quadruple zeta from K on) with added diffuse functions, and with no counterpoise correction. Open shells are unrestricted, and so is a singlet where that lowers it. Each species has the spin that is lowest in ωB97M-V, which is the main method. ωB97M(2) is a double hybrid.", "CCSD(T)": "On restricted Hartree–Fock orbitals, in x2c-TZVPPall, plus MP2's change on going to x2c-QZVPPall with added diffuse functions. Hf to Hg instead have cc-pwCVTZ-PP and cc-pwCVQZ-PP, with core potentials. The valence is correlated, with any shells just under it, and the rest is frozen. It isn't extrapolated to a complete basis.", "thermal_terms": "An ideal gas at 1 bar, of rigid rotors with PBE0-D3(BJ)'s unscaled harmonic vibrations. The entropy of modes under about 100 cm⁻¹ is damped by Grimme's formula. Only one conformer counts, so entropies and free energies of floppy molecules are rough. All the methods share these terms, and the spin–orbit shift.", "charges_and_bond_orders": "Intrinsic charges and spin populations come from the DFT code's own form of intrinsic atomic orbitals, and bond orders are Wiberg–Mayer indices in similar orbitals.", "spin_orbit_coupling": "Only degenerate radicals' first-order lowering is counted, from their PBE0 orbitals, or for a free atom from the DFT code's built-in PBE atom."}, "check_against_measurements": "This reaction counts as unchecked, as the check had too few cases like it. On 36 measured main-group bond enthalpies (nearly all to H, halogens or alkyls, and none of them to Ga or In), ωB97M-V is off by a mean of 10 kJ/mol (3.1%), and passes the marks that were set beforehand.", "check_of_the_search": "Of 139 random reactions that were searched again, with 2.5 times the effort and other random starts, 0 of 263 species and 2 of 32 saddles came out over 4 kJ/mol lower. The largest fall in a barrier was 41 kJ/mol (13%). The reaction enthalpies moved by a mean of 0.1 kJ/mol (0.04%). That leaves out 1 whose repeat hadn't ended.", "products_less_reactants": {"enthalpy_at_298_K_kJ_per_mol": {"ωB97M-V": 245.6, "PBE0-D3(BJ)": 224.4, "r²SCAN-D4": 211.8, "ωB97M(2)": 228.2, "CCSD(T)": 239.7}, "agreement": "The 5 values agree on its sign. They span 34 kJ/mol, or 14% of ωB97M-V's.", "its_parts_kJ_per_mol": {"ωB97M-V electronic energy": 250.6, "spin–orbit shift": 0.0, "PBE0-D3(BJ) zero-point energy": -5.2, "heating to 298 K": 0.2}, "PBE0-D3(BJ)_entropy_at_298_K_J_per_mol_K": 156, "ωB97M-V_Gibbs_energy_at_1_bar_kJ_per_mol": {"298 K": 199, "500 K": 166, "700 K": 134}, "D3(BJ)_dispersion's_part_of_PBE0's_value_kJ_per_mol": 6.1}, "the_broken_bond_in_PBE0-D3(BJ)": {"ligand": "SiMe3", "distances_Å": {"Mg–Si": 2.585}, "bond_order": 0.7, "relaxed_force_constant_N_per_m": 93, "ligand's_intrinsic_charge_e": -0.42, "ligand's_Bader_charge_e": -0.59, "electronic_energy_to_part_the_unrelaxed_fragments_kJ_per_mol": 231, "their_relaxation_afterwards_kJ_per_mol": {"the rest": 0, "the ligand": -2}}, "ceilings_on_the_rate": {"method": "A rough ceiling, as no path was searched: the equilibrium constant, times the rate at which the two products would rejoin if every collision of hard spheres 5 Å across did so, and at most kT/h. A barrier to rejoining, a change of spin or the need to line up makes the real rate lower, perhaps by powers of ten. It's the forward rate alone, in the high-pressure limit, so a small molecule at a reactor's pressure can be far slower, and a surface far faster. The rates aren't checked against measurements, and an error of 10 kJ/mol changes one 8-fold at 300 °C. The methods share their entropies, whose error can be tenfold too, and isn't in the spread.", "200 °C": {"log10_of_the_rate_per_s": {"ωB97M-V": -9.0, "PBE0-D3(BJ)": -6.7, "r²SCAN-D4": -5.3, "ωB97M(2)": -7.1, "CCSD(T)": -8.4}, "spread_across_methods_in_powers_of_ten": 3.7, "in_ωB97M-V": {"set_by": "the products' parting", "ΔH_kJ_per_mol": 244, "log10_of_the_prefactor_of_exp(−ΔH/RT)_per_s": 17.9}}, "300 °C": {"log10_of_the_rate_per_s": {"ωB97M-V": -4.3, "PBE0-D3(BJ)": -2.4, "r²SCAN-D4": -1.2, "ωB97M(2)": -2.7, "CCSD(T)": -3.7}, "spread_across_methods_in_powers_of_ten": 3.1, "in_ωB97M-V": {"set_by": "the products' parting", "ΔH_kJ_per_mol": 243, "log10_of_the_prefactor_of_exp(−ΔH/RT)_per_s": 17.8}}, "400 °C": {"log10_of_the_rate_per_s": {"ωB97M-V": -1.0, "PBE0-D3(BJ)": 0.7, "r²SCAN-D4": 1.6, "ωB97M(2)": 0.4, "CCSD(T)": -0.5}, "spread_across_methods_in_powers_of_ten": 2.6, "in_ωB97M-V": {"set_by": "the products' parting", "ΔH_kJ_per_mol": 242, "log10_of_the_prefactor_of_exp(−ΔH/RT)_per_s": 17.8}}}, "species": [{"species": "Mg(SiMe3)Cl", "name": "chloro(trimethylsilyl)magnesium", "formula": "C3H9ClMgSi", "spin": "singlet", "starts_relaxed": {"by the learned potential": 24, "by DFT, until clearly higher": 1}, "in_PBE0-D3(BJ)": {"bonds_to_the_centre": [{"ligand": "SiMe3", "count": 1, "distances_Å": {"Mg–Si": 2.585}, "bond_order": 0.7, "relaxed_force_constant_N_per_m": 93, "ligand's_intrinsic_charge_e": -0.42}, {"ligand": "Cl", "count": 1, "distances_Å": {"Mg–Cl": 2.201}, "bond_order": 0.28, "relaxed_force_constant_N_per_m": 182, "ligand's_intrinsic_charge_e": -0.84}], "angles_degrees": {"Cl–Mg–Si": [180]}, "centre's_charge_e": {"intrinsic": 1.26, "Bader": 1.46}, "dipole_moment_D": 3.13, "highest_filled_level_eV": -6.64, "orbital_gap_eV": 5.67, "zero_point_energy_kJ_per_mol": 295.3, "entropy_at_298_K_J_per_mol_K": 415, "strongest_harmonic_infrared_bands_[cm⁻¹,km/mol]": [[151, 28], [512, 109], [857, 264], [1265, 46], [3033, 36]], "atoms_Å": "Mg 0.000 0.000 0.000; C 3.026 1.372 1.668; Si 1.964 -0.189 1.669; C 3.086 -1.646 1.241; C 1.333 -0.450 3.429; H 2.449 2.254 1.952; H 3.465 1.561 0.686; H 3.846 1.263 2.385; H 3.525 -1.539 0.247; H 2.544 -2.593 1.268; H 3.905 -1.709 1.964; H 2.178 -0.531 4.120; H 0.709 0.382 3.762; H 0.743 -1.365 3.514; Cl -1.674 0.160 -1.420"}}, {"species": "MgCl", "name": "magnesium monochloride", "formula": "ClMg", "spin": "doublet", "⟨S²⟩_in_ωB97M-V": 0.751, "starts_relaxed": {"by the learned potential": 8, "by DFT, until clearly higher": 1}, "in_PBE0-D3(BJ)": {"bonds_to_the_centre": [{"ligand": "Cl", "count": 1, "distances_Å": {"Mg–Cl": 2.211}, "bond_order": 0.33, "relaxed_force_constant_N_per_m": 173, "ligand's_intrinsic_charge_e": -0.87}], "centre's_charge_e": {"intrinsic": 0.87, "Bader": 0.87}, "centre's_intrinsic_spin_population": 0.88, "dipole_moment_D": 3.41, "highest_filled_level_eV": -5.79, "orbital_gap_eV": 2.95, "zero_point_energy_kJ_per_mol": 2.7, "entropy_at_298_K_J_per_mol_K": 234, "strongest_harmonic_infrared_bands_[cm⁻¹,km/mol]": [[452, 73]], "atoms_Å": "Mg 0.000 0.000 0.000; Cl 0.024 0.766 2.074"}}, {"species": "SiMe3", "name": "trimethylsilyl radical", "formula": "C3H9Si", "smiles": "C[Si](C)C", "spin": "doublet", "⟨S²⟩_in_ωB97M-V": 0.751}], "run_times": ["search over shapes, conformers and spins, with the learned potential OrbMol-v2, 3 runs (2 to 15 atoms): 18 to 45 s each on 4 vCPUs (AMD EPYC).", "PBE0-D3(BJ) relaxations and vibrations, in the DFT code (15 atoms): 78 s on 8 vCPUs (AMD EPYC).", "single points in four functionals, with PBE0's charges and bond orders, in the DFT code (15 atoms): 73 s on 8 vCPUs (AMD EPYC).", "PBE0-D3(BJ) relaxations and vibrations, in the DFT code, 2 runs (2 to 13 atoms): 16 to 36 s each on 4 vCPUs (AMD EPYC).", "single points in four functionals, with PBE0's charges and bond orders, in the DFT code, 2 runs (2 to 13 atoms): 14 to 38 s each on 4 vCPUs (AMD EPYC).", "CCSD(T) in a triple-zeta basis, and MP2 in a quadruple-zeta one, in the DFT code, 2 runs (13 to 15 atoms): 49 to 87 s each on 16 vCPUs (AMD EPYC).", "CCSD(T) in a triple-zeta basis, and MP2 in a quadruple-zeta one, in the DFT code (2 atoms): 9 s on 4 vCPUs (AMD EPYC).", "PBE0-D3(BJ) single points of the two unrelaxed fragments, in the DFT code (2 atoms): 6 s on 4 vCPUs (AMD EPYC)."]}